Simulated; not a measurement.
{"formula": "Sc3GaN", "space_group": "Pm-3m", "property": "surface energy and work function", "of": {"face": "(1 0 0)", "terminations": ["ScGa, with Sc2N at 2.18 Å beneath it as cut", "Sc2N, with ScGa at 2.18 Å beneath it as cut"]}, "method": {"name": "r²SCAN on a slab", "program": "dft", "known_error": "In our r²SCAN tests, work functions were 0.2 eV too low on average and up to 0.7 (37 faces of 16 crystals), and five elements' mean surface energies within 21% of measurement; compounds' are untested."}, "notes": ["The surface stress is rough: in our test on one face of a metal, it went from 0.8 to 1.9 N/m with the mesh and the thickness.", "The cut breaks 21.0 Sc–Ga (3.09 Å), 21.0 Sc–Sc (3.09 Å) and 5.2 Sc–N (2.18 Å) bonds per nm², for the two new faces together.", "The slab's two sides differ, so its energy and stress are their means, and any pair of numbers is in the order of the terminations.", "The slab is bare and stoichiometric. A learned potential (PET-OMat) chose its cut and starting positions, from which r²SCAN relaxed it, with its middle held. A reconstruction may have been missed, and no other thickness was tried."], "structure": {"cell": {"a": 4.369}, "sites": [["Sc", "3c", 0, 0.5, 0.5], ["Ga", "1a", 0, 0, 0], ["N", "1b", 0.5, 0.5, 0.5]], "relaxed_in": "r²SCAN", "starting_structure": "a calculated one, made by putting other elements into a structure from the Materials Project or the Crystallography Open Database and relaxing it with the learned potential PET-OMat", "slab": {"atoms": 20, "thickness_A": 17.5, "surface_cell": {"a": 4.37, "b": 4.37, "gamma": 90.0}}}, "values": {"mean_surface_energy_J_per_m2": 1.48, "work_function_eV": [3.26, 3.36], "mean_tensile_surface_stress_averaged_over_directions_N_per_m": 1.9, "outer_atoms_move_out_from_slab_middle_A": [{"Sc": 0.02, "Ga": -0.25}, {"Sc": 0.04, "N": 0.0}]}, "ground_state": {"method": "r²SCAN", "program": "dft", "energy_above_hull_meV_per_atom": 0, "magnetic_order": "none"}, "run_times": {"this_property": ["The learned potential PET-OMat, first guess at the structure, which DFT may not use (5 atoms): 9 s on 4 vCPUs (AMD EPYC).", "The learned potential PET-OMat, screening and relaxations of candidate slabs, 3 runs (at most 112 atoms): from 35 s (1 face) to 2.1 min (7 faces) on 16 vCPUs (AMD EPYC), summing to 3.3 min.", "r²SCAN relaxation in a fixed cell, 4 runs (cell with vacuum): from 21 s (20 atoms, 81 k-points, 5 steps) to 2.1 min (60 atoms, 24 k-points, 8 steps) on 16 vCPUs (AMD EPYC), summing to 3.7 min.", "r²SCAN single point, 5 runs: from 21 s (20 atoms, 169 k-points, cell with vacuum) to 1.8 min (60 atoms, 54 k-points, cell with vacuum) on 16 vCPUs (AMD EPYC), summing to 3.6 min.", "r²SCAN single point, 2 runs (5 atoms): 35 s (2,106 k-points) and 37 s (2,457 k-points) on 4 vCPUs (AMD EPYC).", "r²SCAN single point (5 atoms, 2,535 k-points): 16 s on 4 vCPUs (Intel Xeon Platinum 8488C).", "Together these used 3.0 vCPU-hours.", "These runs were for 4 cuts of its faces together."]}}